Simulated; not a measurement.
{"formula": "LuNbO4", "space_group": "P2/c", "property": "electric field gradients and quadrupole couplings", "method": {"name": "r²SCAN", "program": "dft", "known_error": "In our tests on 74 crystals, 83 quadrupole couplings of various elements lay typically 10% from the measured ones, and within 25% four times in five, though small ones can be far off."}, "notes": ["The gradients are for atoms at rest. Vzz is the tensor's principal value of largest size. A coupling is the size of eQVzz/h, for the isotope's tabulated quadrupole moment Q (Stone, IAEA, INDC(NDS)-0833, 2021). A site's number counts its element's sites in the structure's order.", "Spin–orbit coupling is left out, which can move the gradients at and beside Lu. In our tests it moved some heavy elements' by next to nothing, and Bi's in Bi₂Se₃ by over half.", "The remaining notes are on the crystal's structure and ground state.", "In a wide-gap oxide of Ti, V, Nb, Ta, Mo or W, the gap in r²SCAN is typically 0 to 15% below the measured edge of absorption, by our tests."], "caution": "Some of these results are doubtful; see the notes after them.", "structure": {"cell": {"a": 5.051, "b": 5.358, "c": 5.246, "beta": 95.29}, "sites": [["Lu", "2e", 0, 0.2409, 0.25], ["Nb", "2f", 0.5, 0.7088, 0.25], ["O", "4g", 0.2503, 0.0744, 0.5891], ["O", "4g", 0.2605, 0.4403, 0.9799]], "relaxed_in": "r²SCAN", "starting_structure": "a calculated one from the Materials Project"}, "values": {"sites": {"Lu": {"Vzz_1e21_V_per_m2": -7.96, "asymmetry": 0.85, "isotope": "175Lu", "quadrupole_coupling_size_MHz": 672, "highest_NQR_line_MHz": 133}, "Nb": {"Vzz_1e21_V_per_m2": -12.9, "asymmetry": 0.09, "Vzz_axis": "along a", "isotope": "93Nb", "quadrupole_coupling_size_MHz": 99.5, "highest_NQR_line_MHz": 16.6}, "O1": {"Vzz_1e21_V_per_m2": -0.94, "asymmetry": 0.79, "isotope": "17O", "quadrupole_coupling_size_MHz": 0.585, "highest_NQR_line_MHz": 0.16}, "O2": {"Vzz_1e21_V_per_m2": 1.85, "asymmetry": 0.87, "isotope": "17O", "quadrupole_coupling_size_MHz": 1.14, "highest_NQR_line_MHz": 0.309}}}, "ground_state": {"method": "r²SCAN", "program": "dft", "energy_above_hull_meV_per_atom": 0, "magnetic_order": "none"}, "notes_on_the_results": {"notes": ["By Löwdin's projections, Nb's d orbitals hold 3.04 electrons, and dxy + dx²−y² − (dxz + dyz)/2 − dz² is −0.08, with z along the axis of Vzz. These counts move charge from anions to cations, so they compare only between sites with like neighbours, and to about 0.03 electron. A positive imbalance makes Vzz more positive, but uneven p orbitals, which aren't counted, often outweigh it.", "Where the asymmetry is near 1, Vzz's sign and axis say little."]}, "run_times": {"this_property": ["r²SCAN single point with electric field gradients (12 atoms, 280 k-points): 22 s on 4 vCPUs (AMD EPYC).", "r²SCAN single point (12 atoms, 280 k-points): 26 s on 4 vCPUs (Intel Xeon).", "Together these used 3.2 vCPU-minutes."]}}